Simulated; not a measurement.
{"material": "amorphous Si₇₄H₂₆ at 2.096 g/cm³", "nominal_atomic_percent": {"H": 26.0, "Si": 74.0}, "how_its_cells_were_made": "Learned potentials (NEPs) cooled 6 melts of about 123 atoms (starting temperature 2000 to 2300 K) at 4.7 to 81 K/ps, at the stated density. Of several coolings of each, the amorphous one of lowest energy was annealed by the learned potential PET-MAD. The amorphous ones were 6 from NEP89. VASP, in r²SCAN+rVV10 without spin, then relaxed each glass's atoms at 0 K. Springs hindered gas molecules from forming while it was hot. The density is an input. So fast a quench leaves far more dangling bonds than a real film has, and the composition may really crystallise or unmix.", "cell": "Number 3 of 6. One cell's values scatter about the glass's.", "atoms_in_the_cell": {"H": 32, "Si": 91}, "structure": {"method": "A learned potential's quench, last relaxed in r²SCAN+rVV10 by our DFT code.", "cubic_cell_side_angstrom": 12.704, "positions_angstrom": {"H": [[5.68, 0.94, 10.79], [3.11, 11.53, 12.57], [4.07, 11.97, 1.18], [10.23, 1.01, 4.18], [0.61, 1.32, 8.14], [1.59, 1.24, 2.61], [8.29, 12.51, 12.21], [5.71, 8.26, 5.62], [9.29, 10.57, 1.45], [1.92, 0.45, 0.35], [0.01, 2.25, 10.08], [10.61, 11.88, 5.79], [7.27, 11.95, 3.26], [6.93, 1.76, 2.06], [6.73, 11.26, 1.04], [10.17, 0.13, 1.4], [7.62, 0.27, 5.39], [11.43, 11.0, 2.44], [7.49, 2.69, 11.47], [12.15, 0.39, 2.28], [9.06, 8.53, 11.74], [9.63, 11.68, 3.62], [12.35, 0.94, 12.48], [3.69, 1.44, 11.88], [9.55, 2.93, 0.41], [5.37, 12.1, 4.96], [5.49, 2.8, 0.13], [10.86, 0.74, 9.82], [0.46, 12.69, 10.61], [1.58, 1.94, 11.22], [10.8, 1.96, 11.52], [1.32, 4.12, 10.02]], "Si": [[11.18, 7.93, 2.5], [11.23, 7.41, 8.44], [0.78, 11.2, 6.62], [12.19, 8.58, 0.48], [3.02, 12.36, 9.41], [1.59, 9.16, 1.24], [6.43, 3.75, 8.74], [10.03, 3.58, 8.85], [2.25, 7.85, 5.08], [1.1, 3.46, 1.18], [4.23, 3.67, 9.68], [5.42, 7.76, 1.66], [6.24, 2.22, 3.31], [0.88, 9.7, 4.84], [7.96, 5.97, 10.87], [4.7, 3.97, 0.62], [1.19, 5.0, 8.81], [4.88, 8.85, 12.3], [0.59, 7.12, 9.54], [6.27, 0.22, 7.93], [6.36, 7.13, 9.6], [10.74, 7.31, 6.15], [2.21, 10.3, 10.17], [3.01, 11.75, 7.2], [0.68, 0.15, 3.07], [7.96, 10.27, 5.8], [11.49, 10.5, 12.13], [9.85, 5.83, 9.48], [8.97, 7.23, 2.29], [6.81, 5.84, 7.71], [3.16, 3.1, 2.29], [6.49, 10.95, 2.48], [8.0, 3.61, 10.39], [10.53, 11.39, 1.33], [9.62, 9.76, 11.1], [11.86, 5.32, 5.69], [6.19, 5.54, 1.4], [4.68, 6.08, 6.81], [8.67, 5.48, 3.96], [8.09, 11.49, 11.14], [4.77, 5.64, 4.53], [1.88, 10.78, 2.97], [0.0, 6.7, 11.77], [3.72, 5.06, 11.5], [9.71, 2.15, 4.99], [4.29, 7.2, 10.68], [7.18, 8.71, 2.81], [11.77, 4.25, 2.11], [0.7, 0.53, 5.37], [4.64, 10.01, 7.29], [2.93, 10.08, 12.32], [10.26, 9.4, 8.9], [10.04, 4.33, 0.5], [12.14, 4.18, 7.64], [1.21, 5.75, 4.74], [11.81, 11.06, 8.31], [8.24, 12.21, 8.93], [11.16, 5.04, 11.29], [6.04, 10.48, 11.02], [7.1, 8.28, 5.09], [7.45, 1.75, 5.2], [12.69, 2.03, 6.98], [11.32, 9.05, 4.56], [0.99, 1.52, 12.63], [3.21, 4.52, 7.8], [4.09, 1.18, 3.42], [8.25, 10.06, 8.04], [10.58, 4.12, 4.13], [0.13, 11.25, 10.39], [3.48, 8.05, 7.03], [8.42, 6.59, 6.01], [10.37, 1.95, 7.17], [2.62, 8.2, 9.22], [6.02, 11.44, 6.12], [0.1, 6.25, 2.72], [3.68, 2.86, 6.26], [8.3, 5.89, 0.48], [6.26, 9.37, 8.99], [1.74, 5.41, 12.65], [3.77, 7.33, 3.28], [3.0, 4.18, 4.38], [4.17, 11.67, 2.63], [6.54, 4.58, 3.47], [10.37, 0.15, 8.54], [2.12, 6.91, 1.71], [11.44, 2.85, 10.51], [5.99, 2.34, 6.95], [9.94, 10.93, 4.86], [3.03, 0.79, 5.56], [5.26, 12.44, 9.99], [3.2, 1.67, 10.5]]}}, "density": {"method": "It's an input.", "g_per_cm3": 2.1}, "pressure": {"method": "The static pressure at that density, in r²SCAN+rVV10 by our DFT code.", "known_error": "It was within 1.5 GPa of VASP's in 19 films. It depends on the quench, and isn't a prediction of a deposited film's stress.", "gpa": 2.7}, "thermal_conductivity": {"method": "Calculated by the harmonic theory of Allen and Feldman, in r²SCAN+rVV10 without spin, by our plane-wave PAW DFT code. That relaxed the cell's atoms again at its volume, to 0.003 eV/Å, and found its force constants by perturbation theory, at 500 eV and the k-point (¼, ¼, ¼). They were interpolated to 4×4×4 wavevectors. The long-ranged forces of the Born charges are left out in this cell, where the filled and empty levels at that k-point, which may be a defect's, lie within 0.5 eV, and the levels there are smeared by 0.05 eV. A mode's diffusivity sums its couplings to the others by the heat flux, and we gave that sum's delta function a Gaussian's standard deviation of 1.1 meV, which is four spacings of the lower half of the modes. The modes have Bose–Einstein statistics, and the structure is frozen at every temperature. Anharmonicity, the long free paths of sound waves, any electrons' heat and a film's interfaces are left out.", "known_error": "It failed its check, and can read far too low. For 17 films of silicon nitride, silicon and carbon at room temperature, it gave a median 0.7 of the measured value, and 0.4 to 1.0 for eight in ten. It told them apart no better than one constant does. Hydrogenated silicon came out at a third of the measured value, and a bulk diamond-like carbon at under a tenth. Three carbon films read 0.8 to 1.5 at room temperature, and 0.4 to 0.9 at 100 K.", "cautions": ["Some of these results are doubtful; see the notes after them."], "at_300_k_w_per_m_k": 0.606, "along_x_y_and_z_at_300_k_w_per_m_k": [0.689, 0.521, 0.608], "by_temperature_w_per_m_k": {"100 K": 0.366, "150 K": 0.475, "200 K": 0.54, "250 K": 0.581, "300 K": 0.606, "400 K": 0.636, "500 K": 0.651, "600 K": 0.659}, "notes_on_the_results": {"cautions": ["In this cell, halving or doubling the Gaussian changes the value at 100 K by 11%."]}}, "run_times": ["r²SCAN+rVV10 relaxation, perturbation theory and Allen–Feldman sums in our DFT code (123 atoms): 1,701 s on 16 vCPUs (AMD EPYC)."]}